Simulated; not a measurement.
{"formula": "Ca8N", "space_group": "Fm-3m", "property": "magnetic moments under pressure", "method": {"name": "r²SCAN, from cells of slightly less and more volume with the shape and atoms relaxed, at 0 K", "program": "dft", "known_error": "In our tests of r²SCAN on three strongly magnetic metals, the net moment's fall with pressure was within 12% of the measured one in two of them, but three times too small in YFe₂, and in 29 crystals whose d ln m/d ln V was 1 or more, another meta-GGA found no magnetic order in half, and typically differed by a factor of two in the rest."}, "caution": "Some of these results are doubtful; see the notes after them.", "values": {"log_moment_slope_with_log_volume": -1.73, "hydrostatic_bulk_modulus_GPa": 20.3}, "structure": {"cell": {"a": 10.872}, "sites": [["Ca", "8c", 0.25, 0.25, 0.25], ["Ca", "24e", 0.2289, 0, 0], ["N", "4a", 0, 0, 0]], "relaxed_in": "r²SCAN", "starting_structure": "a calculated one, made by putting other elements into a structure from the Materials Project or the Crystallography Open Database and relaxing it with the learned potential PET-OMat"}, "ground_state": {"method": "r²SCAN", "program": "dft", "energy_above_hull_meV_per_atom": 51, "magnetic_order": "ferromagnetic"}, "notes_on_the_results": {"notes": ["With 2% less and more volume (steps of 0.02 in ln V), and the shape and atoms relaxed, in the same magnetic order, the pressure changes by +0.42 and −0.39 GPa, which is a bulk modulus of 20.3 GPa.", "The integral of the spin density's size, which is 0.14 μB per atom, changes by +3.64% when squeezed and by −3.29% when stretched, so d ln m/d ln V is −1.73. The net moment changes by +0.043 and −0.041 μB per formula unit.", "Its elastic constants didn't settle whether the structure is mechanically stable, and these results are for it with its symmetry kept.", "The remaining notes are on the crystal's structure and ground state.", "The crystal's relaxation moved far from the starting structure.", "The crystal's relaxation began in space group I4/mmm with 9 atoms in the primitive cell, and ended within 0.03 Å of the higher symmetry of space group Fm-3m.", "DFT often gives a metal weak moments that the real one lacks, so this one's may not be real."]}, "run_times": {"this_property": ["r²SCAN relaxation in a fixed cell, 7 runs (9 atoms, 7×7×7 k-mesh, spin-polarised): from 15 s (1 step) to 30 s (3 steps) on 16 vCPUs, summing to 2.5 min."]}}